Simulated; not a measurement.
{"formula": "MgRh5Al6", "space_group": "Immm", "property": "Bader charges", "method": {"name": "r²SCAN, with Bader's analysis of the density", "program": "our DFT code", "known_error": "In our tests on over 100 crystals, our DFT code's and VASP's mean charges of an element differed by 0.01 e in the median, and by about 0.3 e at most, in perchlorates, where our DFT code's match a calculation with all the electrons."}, "notes": ["Sites are numbered by element in the order of the structure's list, and are given only where an element's atoms differ by 0.05 e or more.", "A Bader charge is not an oxidation state: in a salt it's usually smaller, and in an alloy it also counts how the atoms share the space.", "Our own script averages the atoms' charges, and gives any maximum of the density on a bond between two like atoms of a non-metal or metalloid to those atoms.", "Electrons between the atoms, as in an electride, count as an atom's unless the density has a maximum there."], "structure": {"cell": {"a": 4.266, "b": 6.011, "c": 12.852}, "sites": [["Mg", "2a", 0, 0, 0], ["Rh", "2d", 0.5, 0, 0.5], ["Rh", "4i", 0, 0, 0.3337], ["Rh", "4j", 0.5, 0, 0.1618], ["Al", "4h", 0, 0.2343, 0.5], ["Al", "8l", 0, 0.2587, 0.1732]], "relaxed_in": "r²SCAN", "starting_structure": "a calculated one from the Alexandria database"}, "values": {"mean_charges_e": {"Mg": 1.58, "Rh": -2.53, "Al": 1.85}, "charges_of_unlike_sites_e": {"Rh1": -2.87, "Rh2": -2.16, "Rh3": -2.73, "Al1": 1.77, "Al2": 1.89}, "mean_basin_volumes_Å3": {"Mg": 5.1, "Rh": 24.3, "Al": 6.3}}, "ground_state": {"method": "r²SCAN", "program": "our DFT code", "energy_above_hull_meV_per_atom": 62, "magnetic_order": "none"}, "run_times": {"this_property": ["Our DFT code, r²SCAN single point with Bader charges (12 atoms, 540 k-points): 44 s on 4 vCPUs (Intel Xeon)."]}}